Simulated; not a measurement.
{"formula": "Sr5ZrTi4O15", "space_group": "P4/mmm", "property": "spin–orbit splittings at the band edges", "method": {"name": "r²SCAN with spin–orbit coupling", "program": "dft", "known_error": "In our tests on 11 semiconductors with no atom heavier than tellurium, r²SCAN's split-off energies were typically 5% under the measured ones (in Carrier and Wei, arXiv:cond-mat/0403409), while its gaps are usually too narrow, and its spin splittings have had only one test against measurement (Sakano et al., arXiv:1205.3005)."}, "notes": ["The bands, and so the gap, were made self-consistent with spin–orbit coupling, with no atom moved.", "The crystal has an inversion, which with time reversal keeps every level twofold, so no band's spins are split.", "The remaining notes are on the crystal's structure and ground state.", "The gap in r²SCAN is typically 20 to 30% too narrow, by our tests."], "caution": "The crystal's structure or ground state is in some doubt; see the notes after the results.", "values": {"r²SCAN_gap_without_the_coupling_eV": 2.23, "r²SCAN_gap_with_the_coupling_eV": 2.22, "valence_top_at": "A", "conduction_bottom_at": "Γ", "valence_spin_splitting_meV": 0, "valence_spin_splitting_coefficient_α_eV_Å": 0, "conduction_spin_splitting_meV": 0, "conduction_spin_splitting_coefficient_α_eV_Å": 0}, "measured": ["Measured on SrTi0.8Zr0.2O3 (alloy, Pm-3m): band gap 3.19 eV (nanostructure, UV-visible absorption onset)."], "structure": {"cell": {"a": 3.969, "c": 19.724}, "sites": [["Sr", "1a", 0, 0, 0], ["Sr", "2g", 0, 0, 0.1958], ["Sr", "2g", 0, 0, 0.3911], ["Zr", "1d", 0.5, 0.5, 0.5], ["Ti", "2h", 0.5, 0.5, 0.0982], ["Ti", "2h", 0.5, 0.5, 0.2949], ["O", "1c", 0.5, 0.5, 0], ["O", "2e", 0, 0.5, 0.5], ["O", "2h", 0.5, 0.5, 0.1962], ["O", "2h", 0.5, 0.5, 0.3923], ["O", "4i", 0, 0.5, 0.0981], ["O", "4i", 0, 0.5, 0.2947]], "relaxed_in": "r²SCAN", "starting_structure": "a calculated one from the Materials Project"}, "ground_state": {"method": "r²SCAN", "program": "dft", "energy_above_hull_meV_per_atom": 29, "magnetic_order": "none"}, "notes_on_the_results": {"notes": ["Without the coupling, neither edge is a threefold level that lies clear of the other bands, so no split-off energy is given.", "The remaining notes are on the crystal's structure and ground state.", "Another structure of this formula, one from the Materials Project in space group R-3m, lies 14 meV per atom below the crystal."]}, "run_times": {"this_property": ["r²SCAN+SOC single point with band energies (25 atoms, 32 k-points, with a search for the band edges over many further k-points): 20 s on 16 vCPUs (AMD EPYC)."]}}